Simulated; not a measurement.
{"formula": "HfPdAu4", "space_group": "C2/m", "property": "plasma frequency and Fermi velocity", "method": {"name": "r²SCAN", "program": "The DFT code and BoltzTraP2 26.3.1", "known_error": "In our tests on 28 metals, its plasma frequencies missed the measured ones by 13% in the median and were mostly too high, most of all in the magnets Fe and FeSn, at 1.7 and 2.6 times the measured."}, "notes": ["BoltzTraP2 interpolated the bands from 1550 irreducible k-points. The sums over the Fermi surface are at 300 K, without spin–orbit coupling. The plasma frequency is Drude's, unscreened. All electrons are taken to have one mean free path λ, which isn't calculated. Correlations that make electrons heavier are left out."], "structure": {"cell": {"a": 5.079, "b": 8.718, "c": 5.068, "beta": 112.55}, "sites": [["Hf", "2a", 0, 0, 0], ["Pd", "2d", 0, 0.5, 0.5], ["Au", "4g", 0, 0.3347, 0], ["Au", "4h", 0, 0.1631, 0.5]], "relaxed_in": "r²SCAN", "starting_structure": "a calculated one from the Alexandria database"}, "values": {"plasma_frequency_eV": 3.82, "rms_fermi_velocity_1e5_m_per_s": 5.65, "resistivity_times_mean_free_path_1e-16_ohm_m2": 20.9, "lowest_plasma_frequency_eV": 3.58, "highest_plasma_frequency_eV": 3.96, "resistivity_times_mean_free_path_along_best_axis_1e-16_ohm_m2": 19.4, "resistivity_times_mean_free_path_along_worst_axis_1e-16_ohm_m2": 23.1}, "ground_state": {"method": "r²SCAN", "program": "dft", "energy_above_hull_meV_per_atom": 46, "magnetic_order": "none"}, "notes_on_the_results": {"notes": ["The plasma frequency is 3.96 eV along b, 3.91 at 8° from [101] and 3.58 at 8° from [10−1], with a root mean square of 3.82. On their own k-mesh, these sums have 0.30 states per eV and atom at the Fermi level.", "The resistivity times λ is 19.4 × 10⁻¹⁶ Ω m² along b, 20.4 at 11° from the normal to the bc plane and 23.1 at 11° from c, with a harmonic mean of 20.9."]}, "run_times": {"this_property": ["r²SCAN single point with band energies, 5 runs (6 atoms, 8×8×8 k-mesh): from 13 s (bands at 205 k-points) to 25 s (bands at 1,550 k-points) on 16 vCPUs (AMD EPYC), summing to 80 s.", "BoltzTraP2, band interpolation and Boltzmann transport, 3 runs (6 atoms, 4 bands): from 6 s (205 irreducible k-points) to 20 s (1,550 irreducible k-points) on 4 vCPUs (AMD EPYC), summing to 34 s.", "Together these used 24 vCPU-minutes."]}}